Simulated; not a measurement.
{"formula": "Ti3Co4Ga", "space_group": "R-3m", "property": "Bader charges", "method": {"name": "r²SCAN, with Bader's analysis of the density", "program": "our DFT code", "known_error": "In our tests on over 100 crystals, our DFT code's and VASP's mean charges of an element differed by 0.01 e in the median, and by about 0.3 e at most, in perchlorates, where our DFT code's match a calculation with all the electrons."}, "notes": ["Sites are numbered by element in the order of the structure's list, and are given only where an element's atoms differ by 0.05 e or more.", "A Bader charge is not an oxidation state: in a salt it's usually smaller, and in an alloy it also counts how the atoms share the space.", "Our own script averages the atoms' charges, and gives any maximum of the density on a bond between two like atoms of a non-metal or metalloid to those atoms.", "Electrons between the atoms, as in an electride, count as an atom's unless the density has a maximum there.", "The remaining notes are on the crystal's structure and ground state.", "r²SCAN can give a metal moments that are too large, or that the real one lacks, and can choose the wrong order."], "values": {"mean_charges_e": {"Ti": 1.36, "Co": -0.99, "Ga": -0.1}, "charges_of_unlike_sites_e": {"Co1": -0.94, "Co2": -1.04}, "mean_basin_volumes_Å3": {"Ti": 9.5, "Co": 15.1, "Ga": 13.7}}, "structure": {"cell": {"a": 4.156, "c": 20.525}, "sites": [["Ti", "3a", 0, 0, 0], ["Ti", "6c", 0, 0, 0.2458], ["Co", "6c", 0, 0, 0.1225], ["Co", "6c", 0, 0, 0.3733], ["Ga", "3b", 0, 0, 0.5]], "relaxed_in": "r²SCAN", "starting_structure": "a calculated one from the Alexandria database"}, "ground_state": {"method": "r²SCAN", "program": "our DFT code", "energy_above_hull_meV_per_atom": 0, "magnetic_order": "ferromagnetic"}, "run_times": {"this_property": ["Our DFT code, r²SCAN single point with Bader charges (8 atoms, 864 k-points, spin-polarised): 89 s on 4 vCPUs (AMD EPYC)."]}}